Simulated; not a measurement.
{"formula": "InSn2", "space_group": "I4/mmm", "property": "relaxed structure and formation energy", "method": {"name": "r²SCAN", "program": "dft", "known_error": "On alloys and other crystals with few anions or none in our tests, it missed measured formation enthalpies by 0.05 eV per atom and volumes by 1.5% on average. Its competing phases and elements may have used any of our builds. Put on one zero, their energies agreed within 0.13 meV per atom in nine of ten, but about one magnetic run in fifty ended in another state."}, "notes": ["A learned potential took the relaxation's first steps, and DFT finished it. No distortion of lower symmetry was looked for, except any that an order of spins or orbitals brings, so the crystal may be unstable against one.", "The values with spin–orbit coupling rest on a further run, with no atom moved. All the others leave it out.", "The hull is built from a list of measured and predicted phases of these elements, in the same method. Most of those were relaxed by a learned potential and then loosely by DFT, which in a few left the potential's cell as it was.", "The states at the Fermi level are averaged over about 0.1 eV.", "The formation energy is relative to tetragonal In and grey Sn.", "Our list of phases has no other structure of this formula, so none was compared.", "r²SCAN puts grey tin, the reference for Sn, about 0.1 eV per atom too far below white tin, the metal (against the real difference in Mehl et al., arXiv:2010.07168). So a metal's formation energy can be about 0.1 eV too high for each Sn atom, as our fit to measured intermetallics also finds, with a wide scatter. That changes its energy above the hull only where elemental Sn is a competing phase."], "caution": "Some of these results are doubtful; see the notes after them.", "values": {"formation_energy_eV_per_atom": 0.16, "energy_above_hull_meV_per_atom": 160, "cohesive_energy_eV_per_atom": 2.81, "band_gap_eV": 0.0, "states_at_fermi_level_per_eV_per_atom": 0.46, "unenhanced_sommerfeld_coefficient_mJ_per_K2_per_mol_of_atoms": 1.09, "density_g_per_cm3": 7.21, "volume_Å3_per_atom": 27.05, "magnetic_order": "none", "formation_energy_with_spin_orbit_eV_per_atom": 0.164, "band_gap_with_spin_orbit_eV": 0.0, "states_at_fermi_level_with_spin_orbit_per_eV_per_atom": 0.46, "dimensions_of_bonding": 3, "is_polar": false, "nearest_neighbours_Å": {"Sn–Sn": 3.32, "In–Sn": 3.35}, "neighbours": {"In": "8 Sn at 3.35 Å and 4 In at 3.45 Å [cuboctahedron]", "Sn": "8 Sn (4 at 3.32 and 4 at 3.45 Å) and 4 In at 3.35 Å [cuboctahedron]"}, "lowest_mixture_of_other_formulas": [{"formula": "Sn", "share_of_atoms": 0.667}, {"formula": "In", "share_of_atoms": 0.333}], "energy_above_that_mixture_meV_per_atom": 160}, "structure": {"cell": {"a": 3.446, "c": 13.67}, "sites": [["In", "2a", 0, 0, 0], ["Sn", "4e", 0, 0, 0.3323]], "relaxed_in": "r²SCAN", "before_relaxation": {"source": "a calculated one from the Alexandria database", "space_group": "I4/mmm", "cell": {"a": 3.404, "c": 14.285}, "sites": [["In", "2a", 0, 0, 0], ["Sn", "4e", 0, 0, 0.3318]]}}, "notes_on_the_results": {"notes": ["In a separate calculation of its elastic constants at 0 K, a strain lowered the structure's energy, so it came out mechanically unstable. These values are for it undistorted.", "No moments survive from a start with parallel spins."]}, "run_times": {"relaxation_and_ground_state": ["The learned potential PET-MAD, first guess at the structure, which DFT may not use (3 atoms): 13 s on 4 vCPUs (AMD EPYC).", "r²SCAN single point, 3 runs (3 atoms): from 3 s (400 k-points, light settings) to 5 s (400 k-points, spin-polarised, light settings) on 4 vCPUs (AMD EPYC), summing to 13 s.", "r²SCAN relaxation (3 atoms, 512 k-points, 5 steps): 9 s on 4 vCPUs (AMD EPYC).", "r²SCAN relaxation (3 atoms, 2,700 k-points, 7 steps): 11 s on 16 vCPUs (AMD EPYC).", "r²SCAN single point with band energies (3 atoms, 512 k-points, bands at 255 k-points): 8 s on 4 vCPUs (AMD EPYC).", "r²SCAN single point with density of states (3 atoms, 1,728 k-points): 8 s on 4 vCPUs (AMD EPYC).", "r²SCAN+SOC single point with density of states (3 atoms, 1,728 k-points): 11 s on 16 vCPUs (AMD EPYC).", "Together these used 9.3 vCPU-minutes."]}}